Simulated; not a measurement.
{"material": "amorphous SiO₂", "defect": "Ge in place of Si", "method": "These results are calculated by density functional theory, in the hybrid HSE06 unless a key names another functional. The film is modelled by 6 periodic cells, with no surface, which were chosen from 12 for a low energy, a wide gap and few dangling bonds. First the learned potential PET-MAD-S 1.6 quenched them from the melt at about 80 K/ps, with springs to keep hot anions from pairing. r²SCAN then aged each by keeping whichever of over 100 local disturbances lowered it, and r²SCAN+rVV10 relaxed it to zero stress. Plain r²SCAN then relaxed its atoms once more. Each site is a random Si atom of a cell. The film only relaxes about the defect, and isn't melted or annealed with it, so an impurity that was there during growth may be bonded otherwise. Our plane-wave PAW DFT code relaxed each charge at fixed volume and spin, first in r²SCAN (500 eV) from distorted starts and from the neighbouring charges' structures, and then in HSE06 (450 eV) from the best of those, at the k-point (¼, ¼, ¼), with Γ too for the band edges. Spin–orbit coupling and zero-point motion are left out. Charged cells have Kumagai and Oba's correction, and vertical levels that of Gake et al., both in our own code, with the film's dielectric constants from perturbation theory in r²SCAN, at Γ in one to three of its cells.", "known_error": "In our tests, mostly on vacancies, H and main-group guests in oxides and nitrides, a site's thermodynamic level in HSE06 moved by 0.05 eV in VASP at the same structures (root mean square), by 0.2 in a cell four times as large, and by 0.2 with 60% more starts, which moved a mean of six sites by 0.1. Most hardly moved, and a few by 1 eV or more. Those starts moved HSE06's vertical levels by 0.4 eV, and formation energies in both HSE06 and r²SCAN by 0.2, apart from two sites in Si₃N₄. Where we compared them, HSE06's gaps of such cells lay from about 1.5 eV under measured ones (SiO₂ and AlN) to about 1 over (Nb₂O₅), so whether a level near an edge is in a real film's gap isn't settled.", "check_against_measurements": "In HSE06, eleven vertical levels in amorphous oxides were 0.9 eV from measured absorption, photoemission and detrapping energies (root mean square), which misses our bar of 0.6, though an absorption also has the attraction that these leave out. The error in a change was 1.2 eV, against 2.1 for predicting none. HSE06's thermodynamic levels in two silicate glasses failed against redox potentials in melts: under 80% of pairs were in order, and changes were worse than predicting none. A melt compensates each charge and these cells don't, and the errors follow the defect's charge, by about 1 eV for each unit.", "warnings": ["Some of these results are doubtful; see the notes after them."], "definitions": "A level is the Fermi level at which two relaxed charges are equal in energy, whatever barrier lies between them. A vertical level keeps the atoms of its first charge, and has no attraction between electron and hole. Each method's edges are its own highest filled and lowest empty levels of the same cell with nothing added. They can be tail states, and they and the film's own traps can lie on the miscoordinated atoms that a fast quench leaves. U is the level at which a charge gains an electron less that at which it loses one. It is given only at sites where every carrier is on or beside the defect, and the spin on the Ge changes in both steps with no bond between anions made or broken, so its mean needn't be the difference of the mean levels. A carrier counts as spread if under about half of it lies in a sphere of 15 atoms' volume. So small a cell can't hold a shallow, hydrogen-like state. A state with no unpaired electron is spin-restricted. Each method has its own state of each charge, which is the lowest that it found, except that one with a spread carrier has to be 0.7 eV lower to count, and one with a carrier trapped elsewhere 0.5 eV. Charges that weren't tried can be lower, as the film itself can trap further carriers. A bond is any contact within 0.45 Å of the covalent radii's sum that no third atom bridges at over 80°. Formation energies have the Fermi level at the method's own valence edge, and exchange atoms with Ge and Si. They leave out what the glass itself gained, where undoing the defect shows a gain. If the Ge held all the change, its formal valence would be the charge plus 4. An atom's spin or share is that in its Voronoi cell.", "charges_tried": ["+1", "0", "−1", "−2"], "site": "1 of 6", "place_angstrom": [4.8, 6.82, 10.46], "bonds_of_the_Si_that_was_there_in_r2scan": "O at 1.62, O at 1.62, O at 1.63, O at 1.64 Å", "the_host_cells_atoms_by_number_of_bonds_in_r2scan": {"O": {"2": 72}, "Si": {"4": 36}}, "structure_before_relaxing_made_from_the_r2scan_host": {"lattice_angstrom": [[11.376, -0.183, 0.083], [-0.183, 11.779, 0.377], [0.083, 0.377, 11.96]], "positions_angstrom": {"O1": [1.97, 9.82, 11.91], "O2": [2.3, 9.64, 4.19], "O3": [10.48, 2.21, 10.49], "O4": [1.3, 4.61, 3.98], "O5": [5.87, 3.27, 6.01], "O6": [4.55, 8.43, 3.78], "O7": [4.61, 11.02, 4.01], "O8": [11.03, 9.3, 10.87], "O9": [1.16, 7.24, 3.78], "O10": [1.61, 10.75, 9.49], "O11": [3.93, 6.27, 11.7], "O12": [4.97, 10.13, 6.44], "O13": [10.45, 5.49, 7.13], "O14": [9.49, 6.19, 12.12], "O15": [6.29, 6.56, 4.25], "O16": [8.74, 8.62, 4.32], "O17": [3.85, 6.69, 9.14], "O18": [0.23, 9.35, 2.57], "O19": [5.28, 1.68, 1.22], "O20": [6.49, 10.69, 10.13], "O21": [9.2, 9.83, 6.56], "O22": [8.81, 4.47, 2.39], "O23": [4.32, 10.02, 8.95], "O24": [0.41, 2.1, 4.07], "O25": [6.4, 5.69, 6.76], "O26": [2.71, 11.08, 7.15], "O27": [5.01, 6.68, 1.91], "O28": [6.47, 3.86, 8.61], "O29": [10.86, 10.85, 0.69], "O30": [0.01, 9.15, 5.22], "O31": [6.12, 5.9, 10.27], "O32": [1.33, 6.48, 8.06], "O33": [1.57, 1.25, 7.79], "O34": [4.58, 4.18, 1.63], "O35": [8.68, 10.7, 11.4], "O36": [2.53, 0.57, 12.23], "O37": [7.26, 2.81, 3.79], "O38": [0.4, 1.68, 1.44], "O39": [8.39, 0.94, 9.36], "O40": [8.34, 3.88, 6.79], "O41": [9.13, 7.06, 2.36], "O42": [0.98, 3.34, 6.29], "O43": [11.14, 4.56, 11.08], "O44": [3.51, 9.99, 1.9], "O45": [5.22, 8.38, 10.73], "O46": [10.27, 3.97, 5.01], "O47": [10.62, 11.44, 3.35], "O48": [2.98, 8.46, 7.41], "O49": [6.85, 8.41, 2.46], "O50": [8.49, 4.7, 10.19], "O51": [8.59, 6.02, 5.35], "O52": [1.84, 8.19, 9.87], "O53": [10.85, 8.11, 7.69], "O54": [10.34, 6.46, 9.56], "O55": [6.0, 0.86, 5.24], "O56": [10.48, 1.89, 7.87], "O57": [2.49, 5.82, 1.98], "O58": [6.36, 3.37, 11.1], "O59": [7.77, 2.43, 1.17], "O60": [2.82, 2.29, 1.79], "O61": [9.56, 1.97, 2.91], "O62": [0.11, 10.85, 7.28], "O63": [9.08, 9.69, 2.03], "O64": [10.58, 11.65, 9.97], "O65": [0.95, 3.55, 8.92], "O66": [7.04, 0.82, 11.59], "O67": [11.23, 5.51, 2.11], "O68": [4.67, 2.54, 3.69], "O69": [4.29, 10.86, 11.42], "O70": [7.08, 10.49, 5.05], "O71": [1.66, 2.88, 11.32], "O72": [7.17, 8.11, 6.27], "Si73": [8.43, 8.43, 2.76], "Si74": [10.99, 1.27, 2.9], "Si75": [2.52, 7.44, 8.6], "Si76": [9.83, 5.47, 10.72], "Si77": [10.29, 10.69, 11.25], "Si78": [1.83, 1.63, 0.7], "Si79": [5.08, 9.95, 10.34], "Si80": [6.75, 4.14, 7.05], "Si81": [5.96, 2.37, 4.67], "Si82": [9.43, 4.84, 6.08], "Si83": [3.73, 9.78, 3.46], "Si84": [5.6, 11.08, 5.29], "Si85": [8.33, 2.94, 2.59], "Si86": [7.11, 6.62, 5.65], "Si87": [11.09, 6.58, 8.14], "Si88": [2.96, 10.51, 0.49], "Si89": [1.41, 11.43, 8.04], "Si90": [4.35, 2.66, 2.11], "Si91": [10.75, 9.39, 6.72], "Si92": [0.4, 3.38, 10.44], "Si93": [3.75, 9.9, 7.46], "Si94": [0.4, 3.55, 4.8], "Si95": [1.25, 9.54, 10.5], "Si96": [0.92, 8.83, 3.95], "Si97": [9.98, 1.26, 9.28], "Si98": [6.57, 1.88, 0.26], "Si99": [9.66, 5.68, 1.75], "Si100": [1.19, 5.85, 2.94], "Si101": [0.66, 2.57, 7.66], "Si102": [8.03, 9.31, 5.59], "Si103": [5.67, 7.51, 3.1], "Si104": [7.53, 11.69, 10.82], "Si105": [10.56, 10.31, 2.19], "Si106": [3.94, 5.63, 1.33], "Si107": [6.88, 4.48, 10.05], "Ge108": [4.8, 6.82, 10.46]}}, "gap_in_hse06_ev": 7.56, "gap_in_r2scan_ev": 6.42, "levels": [{"charges": "+1/0", "above_valence_edge_in_hse06_ev": -0.35, "below_conduction_edge_in_hse06_ev": 7.91, "notes_on_hse06": ["Here it lies below the valence edge, so charge +1 is at best metastable.", "Here the spin changes on the atoms beside the Ge, and hardly on the Ge itself."]}, {"charges": "0/−1", "above_valence_edge_in_hse06_ev": 6.77, "below_conduction_edge_in_hse06_ev": 0.79, "above_valence_edge_in_r2scan_ev": 5.75}, {"charges": "−1/−2", "above_valence_edge_in_hse06_ev": 6.23, "below_conduction_edge_in_hse06_ev": 1.33, "above_valence_edge_in_r2scan_ev": 5.38}, {"charges": "0/−2", "above_valence_edge_in_hse06_ev": 6.5, "below_conduction_edge_in_hse06_ev": 1.06, "above_valence_edge_in_r2scan_ev": 5.56}], "vertical_levels": [{"from_charge": "+1", "to_charge": "0", "above_valence_edge_in_hse06_ev": 0.9, "below_conduction_edge_in_hse06_ev": 6.67}, {"from_charge": "−1", "to_charge": "0", "above_valence_edge_in_hse06_ev": 4.2, "below_conduction_edge_in_hse06_ev": 3.36}, {"from_charge": "−1", "to_charge": "−2", "above_valence_edge_in_hse06_ev": 8.48, "below_conduction_edge_in_hse06_ev": -0.92, "notes_on_hse06": ["Here it lies within the conduction band."]}, {"from_charge": "−2", "to_charge": "−1", "above_valence_edge_in_hse06_ev": 3.85, "below_conduction_edge_in_hse06_ev": 3.72}], "u_by_charge_in_hse06_ev": {"−1": -0.54}, "states_in_hse06": [{"charge": "+1", "unpaired_electrons": 1, "carriers": "on or beside the defect", "correction_included_in_hse06_ev": 0.45, "bonds_of_the_added_Ge": "O at 1.72, O at 1.72, O at 1.72, O at 1.85 Å", "atoms_with_most_spin": [{"atom": "O11", "spin": 0.66, "from_the_added_atom_angstrom": 1.9, "bonds": "Si at 1.69, Ge at 1.85 Å"}, {"atom": "O31", "spin": 0.11, "from_the_added_atom_angstrom": 1.7, "bonds": "Si at 1.66, Ge at 1.72 Å"}, {"atom": "O34", "spin": 0.11, "from_the_added_atom_angstrom": 4.0, "bonds": "Si at 1.59, Si at 1.64 Å"}], "other_minima": [{"uncorrected_energy_over_this_in_hse06_ev": -0.36, "unpaired_electrons": 1, "carriers": "some trapped elsewhere in the film"}], "unpaired_electrons_tried_in_either_method": [1], "starts": {"HSE06": 3, "r²SCAN": 9}, "largest_force_ev_per_angstrom": 0.036, "relaxed_positions_of_atoms_that_moved_over_0.15_angstrom": {"O11": [3.9, 6.06, 11.76], "O31": [6.2, 5.81, 10.46], "O45": [5.23, 8.48, 10.88], "Si106": [3.94, 5.55, 1.48]}}, {"charge": "0", "unpaired_electrons": 0, "lowest_of_the_charges_tried_at_fermi_levels": "below 6.50 eV", "formation_energy_in_r2scan_ev": 3.7, "bonds_of_the_added_Ge": "O at 1.73, O at 1.73, O at 1.74, O at 1.75 Å", "unpaired_electrons_tried_in_either_method": [0], "starts": {"HSE06": 1, "r²SCAN": 7}, "largest_force_ev_per_angstrom": 0.032, "relaxed_positions_of_atoms_that_moved_over_0.15_angstrom": {"O31": [6.27, 5.9, 10.31]}}, {"charge": "−1", "unpaired_electrons": 1, "carriers": "on or beside the defect", "formation_energy_in_r2scan_ev": 9.45, "correction_included_in_hse06_ev": 0.39, "bonds_of_the_added_Ge": "O at 1.81, O at 1.85, O at 1.91, O at 1.99 Å", "atoms_with_most_spin": [{"atom": "Ge108", "spin": 0.47}, {"atom": "O45", "spin": 0.18, "from_the_added_atom_angstrom": 2.0, "bonds": "Si at 1.59, Ge at 1.99 Å"}, {"atom": "O17", "spin": 0.15, "from_the_added_atom_angstrom": 1.9, "bonds": "Si at 1.59, Ge at 1.91 Å"}, {"atom": "O31", "spin": 0.1, "from_the_added_atom_angstrom": 1.9, "bonds": "Si at 1.59, Ge at 1.85 Å"}], "unpaired_electrons_tried_in_either_method": [1], "starts": {"HSE06": 1, "r²SCAN": 13}, "largest_force_ev_per_angstrom": 0.047, "relaxed_positions_of_atoms_that_moved_over_0.15_angstrom": {"O3": [10.73, 2.22, 10.59], "O6": [4.47, 8.47, 3.59], "O15": [6.19, 6.68, 4.36], "O17": [3.65, 6.38, 9.06], "O20": [6.45, 10.98, 10.12], "O21": [9.22, 9.94, 6.41], "O27": [5.05, 6.48, 2.01], "O31": [6.3, 5.71, 10.58], "O32": [1.17, 6.59, 8.01], "O34": [4.5, 4.08, 1.49], "O36": [2.36, 0.65, 12.18], "O39": [8.51, 1.07, 9.59], "O43": [11.25, 4.66, 10.92], "O44": [3.53, 10.23, 1.83], "O45": [5.23, 8.75, 11.14], "O50": [8.6, 4.48, 10.18], "O53": [10.65, 8.17, 7.67], "O54": [10.18, 6.51, 9.55], "O58": [6.46, 3.08, 11.02], "O59": [7.67, 2.55, 1.28], "O60": [2.82, 2.16, 1.92], "O65": [1.16, 3.49, 8.93], "O66": [7.25, 0.71, 11.86], "O69": [4.2, 11.23, 11.32], "O71": [1.78, 3.1, 11.45], "Si79": [5.08, 10.17, 10.44], "Si87": [10.95, 6.65, 8.13], "Si88": [2.93, 10.68, 0.42], "Si92": [0.58, 3.47, 10.45], "Si97": [10.09, 1.31, 9.41], "Si107": [6.95, 4.34, 10.12], "Ge108": [4.95, 6.96, 10.33]}}, {"charge": "−2", "unpaired_electrons": 0, "carriers": "on or beside the defect", "lowest_of_the_charges_tried_at_fermi_levels": "above 6.50 eV", "formation_energy_in_r2scan_ev": 14.83, "correction_included_in_hse06_ev": 1.51, "bonds_of_the_added_Ge": "O at 1.88, O at 1.89, O at 1.94 Å", "unpaired_electrons_tried_in_either_method": [0, 2], "starts": {"HSE06": 1, "r²SCAN": 27}, "largest_force_ev_per_angstrom": 0.031, "relaxed_positions_of_atoms_that_moved_over_0.15_angstrom": {"O1": [1.98, 10.06, 11.82], "O2": [2.26, 9.63, 4.05], "O3": [10.81, 2.21, 10.61], "O6": [4.5, 8.59, 3.42], "O7": [4.5, 11.04, 4.22], "O10": [1.49, 10.62, 9.3], "O11": [3.95, 5.89, 11.72], "O12": [5.07, 10.09, 6.62], "O13": [10.32, 5.67, 7.05], "O14": [9.49, 5.98, 12.09], "O15": [6.08, 6.73, 4.32], "O16": [8.69, 8.45, 4.28], "O17": [3.64, 6.35, 9.1], "O20": [6.33, 11.29, 10.15], "O21": [9.19, 9.9, 6.37], "O22": [8.83, 4.55, 2.52], "O23": [4.34, 10.14, 9.1], "O28": [6.51, 3.7, 8.6], "O29": [10.7, 10.88, 0.65], "O31": [6.32, 5.71, 10.3], "O32": [1.16, 6.62, 8.04], "O34": [4.63, 4.09, 1.89], "O35": [8.62, 10.61, 11.23], "O36": [2.24, 0.64, 12.26], "O38": [0.36, 1.92, 1.47], "O39": [8.54, 1.18, 9.63], "O41": [9.27, 7.13, 2.16], "O43": [11.28, 4.68, 10.83], "O44": [3.46, 10.59, 1.91], "O45": [4.52, 10.03, 11.82], "O48": [3.06, 8.45, 7.59], "O49": [6.89, 8.28, 2.35], "O50": [8.61, 4.43, 10.15], "O51": [8.43, 5.91, 5.22], "O53": [10.7, 8.24, 7.69], "O54": [10.14, 6.51, 9.5], "O55": [6.18, 0.75, 5.31], "O56": [10.57, 1.99, 8.01], "O58": [6.44, 3.12, 11.04], "O59": [7.69, 2.65, 1.27], "O60": [2.84, 2.21, 1.93], "O62": [0.13, 10.9, 7.06], "O65": [1.24, 3.47, 8.94], "O66": [7.32, 0.79, 11.93], "O68": [4.71, 2.32, 3.79], "O69": [3.8, 12.05, 10.94], "O70": [6.99, 10.3, 4.95], "O71": [1.82, 3.16, 11.49], "Si79": [4.8, 10.85, 10.48], "Si83": [3.67, 9.97, 3.33], "Si87": [10.95, 6.7, 8.12], "Si88": [3.08, 10.77, 0.3], "Si90": [4.37, 2.56, 2.22], "Si92": [0.65, 3.48, 10.45], "Si93": [3.82, 9.88, 7.62], "Si97": [10.13, 1.35, 9.43], "Si104": [7.59, 11.84, 10.94], "Si106": [3.98, 5.47, 1.32], "Si107": [6.95, 4.3, 10.05]}}], "notes_on_the_results": {"warnings": ["HSE06 often shares a hole between two O in silica, as at five of our six sites of Al there, where spin resonance finds it on one."]}}